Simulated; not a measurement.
{"formula": "SnS2", "space_group": "Fd-3m", "property": "point defect", "of": {"defect": "O on S's site"}, "method": {"name": "HSE06 supercell at one k-point, with the atoms held where r²SCAN left them after a search in PBEsol, and corrected for its size", "program": "VASP 6.6.1, with our DFT code for the band gap and the permittivities, and pydefect 0.10.1 for the correction", "known_error": "This sort of defect wasn't checked systematically, but donors' levels deeper than 0.1 eV were 0.3 eV from measured ones on average, and anion vacancies' 0.5 eV; it binds localised holes less deeply than our study in r²SCAN, by up to 2 eV in the widest gaps."}, "notes": ["VASP then ran HSE06 on four of the defect's structures and on the perfect cell, with the atoms held. Those are the states that were stable in r²SCAN or might become so, and the hybrid hasn't tested any other charge. The valence-band top is the perfect cell's highest level, moved by r²SCAN's step from its k-point to the true top, and the gap of 2.1 eV is HSE06's by our DFT code. These values leave out spin–orbit coupling, which hardly changes the ground state's gap.", "The remaining notes are on the crystal's structure and ground state.", "The gap in r²SCAN is typically 20 to 30% too narrow, by our tests."], "caution": "Some of these results are doubtful; see the notes after them.", "structure": {"origin_choice": 2, "cell": {"a": 10.44}, "sites": [["Sn", "16c", 0, 0, 0], ["S", "32e", 0.2469, 0.2469, 0.2469]], "relaxed_in": "r²SCAN", "starting_structure": "a calculated one from the Materials Project"}, "values": {"host_band_gap_eV": 2.08, "stable_charges": [2, 0], "transition_levels": [{"charges": "+2/0", "above_valence_band_eV": 0.36, "below_conduction_band_eV": 1.71}]}, "ground_state": {"method": "r²SCAN", "program": "our DFT code", "energy_above_hull_meV_per_atom": 0, "magnetic_order": "none"}, "notes_on_the_results": {"notes": ["Charges from +2 to −2 were calculated, in a supercell of 48 atoms whose images lie 10.4 Å apart. There, at one mean-value k-point, away from Γ, VASP relaxed 14 defect structures with PBEsol, and then, with r²SCAN, the best at each charge that the defect held. A relaxation stops, often at its first step in the second functional, once it is predicted to gain under 4 meV more in the first or 8 meV in the second, and that gain is counted. One that runs out of steps may have up to 50 meV left. The size correction (after Kumagai and Oba) uses a static permittivity of 12.6.", "As the Fermi level rises through the gap, the defect's charge goes from +2 to 0. (+2/0) lies 0.36 eV above the valence-band top and 1.71 eV below the conduction-band bottom. It takes more than one electron at once (negative U), and there the charge +1 lies 0.26 eV higher. No negative state was found to be stable in the gap (though the crossing (0/−1) lies only 0.41 eV inside the conduction band).", "Counting from the valence-band top, the study from r²SCAN's energies, in the same gap, has (+2/+1) at 0.18 eV; (+1/0) at 0.23 eV. That study's energy at a charge of +1 isn't plain r²SCAN's, whose self-interaction tends to spread a carrier. The trapped hole's energy is taken from its orbital, as calculated in the same structure without that carrier.", "At a charge of 0, it has 3 Sn at 2.18 Å, where S had 3 Sn at 2.58 Å, and lies 0.6 Å off the site. At a charge of +2, it has 1 S at 1.70 Å and 2 Sn at 2.18 Å, where S had 3 Sn at 2.58 Å (of which 1 Sn is now 3.88 Å away), and lies 2.3 Å off the site.", "At a charge of +2 it has moved so far that it is really an interstitial beside a vacancy. An electron that might trap itself beside it wasn't sought. Only the nearest neighbours are listed, so longer bonds may be left out.", "Another form of this crystal is 4 meV per atom lower, so this one may be unstable to a distortion that this supercell can't hold."]}, "run_times": {"this_property": ["Our DFT code, HSE06 single point (12 atoms, 3×3×3 k-mesh): 15 s on 16 vCPUs (AMD EPYC).", "Our DFT code, HSE06 single point with band energies (12 atoms, 3×3×3 k-mesh, bands at 1 k-point): 16 s on 16 vCPUs (AMD EPYC).", "Our DFT code, r²SCAN single point with band energies (12 atoms, 4×4×4 k-mesh, bands at 4 k-points): 7 s on 4 vCPUs (Intel Xeon 6975P-C).", "Our DFT code, r²SCAN DFPT Γ-point phonons, permittivity and Born charges with their ground state (12 atoms, 4×4×4 k-mesh, further k-points of its own for the field's response): 62 s on 4 vCPUs (Intel Xeon 6975P-C).", "pydefect, finite-size charge corrections, 25 runs: 2 to 4 s each on 4 vCPUs, summing to 65 s.", "Its runs, timed or not, include those on the perfect crystal, and the semilocal search for the defect's structures."]}}